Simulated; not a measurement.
{"material": "amorphous SiO₂/largely crystalline HfO₂ with an oxide layer of 50% B and 50% La", "family": "dipole layers between amorphous silica and largely crystalline hafnia", "design": {"dopant": "B", "codopant": "La", "share": 50}, "added_cations_1e14_per_cm2": {"B": 3.63, "La": 3.63}, "method": "Learned potentials made this structure. NEP89 quenched the two films, and PET-MAD relaxed them, and then, with every mass set to 25 u, melted the middle of the stack at 5000 K, held it at 3200 K for 4.5 ps, cooled it to 1400 K in 9 ps and then to 100 K, and relaxed it. r²SCAN at 500 eV (PAW, Γ point, dipole correction) then relaxed it for up to 12 steps, towards 0.12 eV/Å. Atoms tagged 0 stayed where the potentials put them, and those tagged 2 moved as one body. The undoped stacks' and crystalline oxides' values were calculated beforehand in the DFT code, with the same PAW files. A threshold shift is the vacuum step of a blank, which is the same stack with a layer of HfO₂, less this stack's.", "check_against_measurements": "This method missed its check: for six elements, differences between mean shifts were 0.32 V off, where 0.25 was allowed and predicting no change gives 0.44. That supports a large change's direction, and not its size. The other quantities are unchecked.", "limits": "There is no silicon channel, gate metal or fixed charge, and the layer was put at the interface by hand. The potentials have no explicit long-range electrostatics. PET-MAD's energies favour large dipoles more than r²SCAN's do, so it probably exaggerates differences between layers. The slab's free faces can set its gap. The melt's height is fixed by an assumed volume for each oxide, which the added thickness mostly repeats.", "note": "This is one small glass. Its step scatters from glass to glass by 0.6 to 1.2 V, depending on the layer, so only the mean of many is a prediction. A state's shares are as the DFT code divides it among the atoms, and another division would give other shares.", "zero_of_the_shifts": "The blank only adds HfO₂ to HfO₂, which should shift nothing, yet its vacuum step lies 0.26 ± 0.05 V from that of the stack with no layer, for an unknown cause. So the zero of these shifts is unsure by about that much, and those from the blank were mostly more negative than the measured ones.", "threshold_shift_of_all_cells_V": {"mean": -0.439, "standard_error": 0.071, "cells": 127, "mean_from_the_stack_with_no_layer": -0.179}, "r2SCAN": {"vacuum_step_hafnia_less_silica_eV": -0.735, "slab_gap_eV": 4.377, "highest_filled_state_shares": {"O": 0.94, "Si": 0.0, "Hf": 0.06, "La": 0.01, "B": 0.0}, "lowest_empty_state_shares": {"O": 0.39, "Si": 0.0, "Hf": 0.59, "La": 0.02, "B": 0.0}, "threshold_shift_V": -0.181, "largest_force_left_eV_per_angstrom": 0.079, "dopants": {"B": {"effective_coordination_number": 3.22, "oxygen_bond_angstrom": 1.397, "share_of_its_oxygens_on_Si": 0.08, "share_of_its_oxygens_on_Hf": 0.77}, "La": {"effective_coordination_number": 5.46, "oxygen_bond_angstrom": 2.431, "share_of_its_oxygens_on_Si": 0.1, "share_of_its_oxygens_on_Hf": 0.8}}, "Si_O_Si_bridges": 46, "oxygens_on_one_Si": 4, "O_O_bonds": 0}, "structure_from_the_learned_potentials": {"cell_angstrom": [10.5, 10.5, 30.0], "elements": "O O O O O O O O O O Si O O Si O Si O Si Si Si O O Si O Si Si O O O O O O O O O Si Si Si Si O O O O Si Si Si Si O O O O O O Si O Si Si Si O Si Si O O O Si O O O O O O O O O Hf O O Hf O O O O Hf Hf O Hf Hf O O O O O O O Hf Hf Hf O O O Hf O O O O Hf O O O O O Hf Hf O O O O Hf O O O Hf Hf O O Hf Hf O O O Hf O Hf O O Hf Hf O Hf O Hf O O O La O O La O O O O B O La O O B O B B O La O", "tags": "11111101011001100110110011000111111010000000110010101101010001010100000021221212222211112112111112211221111222121222221121212211222221111121221111111111111111111111", "positions_angstrom": [[2.18, 5.109, 12.399], [4.156, 6.736, 13.051], [9.867, 9.94, 11.322], [1.447, 0.522, 10.278], [9.639, 4.728, 11.594], [0.284, 4.204, 13.924], [4.453, 9.65, 7.169], [2.64, 2.911, 20.249], [8.537, 1.467, 6.72], [8.524, 7.01, 11.216], [3.756, 5.412, 12.153], [7.376, 3.233, 5.407], [0.946, 4.693, 7.409], [3.912, 2.643, 12.702], [5.882, 0.217, 11.092], [6.876, 3.673, 9.33], [5.668, 2.308, 6.932], [5.69, 0.179, 12.722], [1.784, 2.06, 10.629], [7.638, 4.477, 6.448], [7.442, 4.775, 10.339], [6.981, 2.124, 9.799], [7.037, 1.801, 6.192], [3.736, 7.984, 9.228], [1.451, 3.736, 12.916], [0.011, 10.305, 9.912], [4.227, 7.091, 6.821], [0.634, 2.072, 7.0], [2.06, 8.692, 7.302], [1.074, 8.545, 13.101], [4.626, 4.101, 12.549], [3.955, 5.766, 10.605], [6.941, 0.129, 13.721], [0.871, 2.723, 11.806], [8.975, 6.117, 13.671], [10.15, 5.696, 7.432], [8.31, 7.317, 12.824], [1.544, 3.213, 7.738], [5.978, 0.838, 9.579], [6.539, 0.26, 5.815], [0.088, 8.867, 9.134], [5.784, 6.479, 8.797], [7.687, 3.846, 7.946], [4.573, 2.698, 8.058], [5.334, 7.828, 12.649], [4.767, 6.976, 9.916], [0.469, 8.68, 7.552], [9.09, 5.178, 6.307], [5.572, 7.753, 11.06], [5.279, 3.87, 8.972], [4.821, 9.307, 13.027], [10.352, 9.984, 6.776], [3.281, 2.235, 11.257], [10.313, 9.494, 12.833], [9.738, 0.863, 8.907], [9.3, 4.593, 13.216], [5.798, 6.813, 7.19], [8.849, 5.599, 10.44], [4.536, 1.378, 9.014], [9.944, 0.983, 7.306], [3.575, 8.362, 7.638], [8.96, 8.695, 13.327], [6.461, 5.6, 6.361], [2.64, 2.93, 13.725], [6.073, 9.755, 7.032], [4.856, 1.486, 13.219], [9.519, 5.755, 8.926], [6.605, 8.215, 6.88], [3.15, 3.108, 7.397], [6.627, 10.364, 8.447], [1.504, 2.949, 9.326], [10.481, 7.232, 7.035], [4.676, 1.371, 22.776], [9.957, 5.338, 20.94], [1.174, 8.092, 24.165], [1.171, 9.346, 22.582], [4.708, 5.148, 18.732], [6.423, 5.508, 23.065], [1.126, 2.373, 17.984], [1.176, 6.621, 22.778], [6.422, 4.133, 24.535], [8.17, 9.348, 22.582], [9.923, 5.51, 23.065], [4.676, 2.841, 24.167], [10.335, 8.664, 19.223], [1.306, 9.491, 20.407], [6.401, 0.955, 18.908], [2.444, 5.103, 15.725], [8.173, 6.624, 22.775], [0.72, 9.284, 16.005], [10.468, 7.076, 16.084], [1.177, 4.095, 22.585], [4.54, 10.493, 18.77], [4.943, 2.418, 19.39], [1.509, 3.352, 16.181], [3.073, 1.612, 18.782], [4.258, 4.934, 16.75], [2.925, 1.693, 24.593], [2.923, 4.134, 24.544], [5.759, 4.19, 15.881], [8.314, 3.974, 20.361], [9.919, 1.694, 24.592], [2.925, 6.945, 24.593], [6.395, 4.986, 20.838], [10.397, 0.406, 13.607], [6.462, 6.369, 19.142], [5.9, 8.801, 15.909], [6.423, 9.385, 24.541], [8.174, 1.376, 22.767], [4.674, 6.623, 22.774], [2.938, 0.232, 20.994], [9.921, 0.258, 23.066], [4.486, 4.065, 20.431], [6.422, 6.942, 24.592], [9.923, 6.944, 24.591], [4.68, 9.347, 22.58], [4.671, 4.096, 22.584], [2.923, 0.259, 23.065], [7.542, 2.348, 19.713], [9.933, 10.461, 20.983], [1.173, 1.371, 22.782], [4.415, 9.279, 20.434], [4.675, 8.092, 24.165], [1.747, 0.064, 18.743], [2.924, 9.385, 24.534], [8.174, 2.842, 24.161], [7.363, 10.116, 15.606], [8.062, 10.253, 18.678], [8.174, 4.1, 22.579], [6.428, 1.691, 24.59], [8.173, 8.093, 24.166], [9.922, 4.136, 24.537], [6.426, 0.256, 23.065], [2.747, 8.196, 20.264], [1.081, 4.786, 18.541], [1.236, 4.36, 20.514], [8.363, 9.298, 20.374], [8.883, 8.896, 16.306], [1.174, 2.844, 24.169], [10.063, 3.779, 17.026], [2.924, 5.506, 23.07], [9.918, 9.386, 24.538], [6.465, 10.351, 20.783], [8.117, 7.423, 19.75], [9.854, 6.548, 18.34], [0.796, 1.704, 15.352], [6.749, 7.408, 13.281], [7.761, 3.26, 16.031], [6.734, 1.107, 16.818], [8.257, 3.581, 13.824], [8.025, 4.996, 18.668], [5.51, 7.728, 20.101], [10.25, 1.031, 14.794], [2.934, 5.34, 20.966], [2.046, 7.451, 14.897], [4.254, 7.022, 16.13], [6.32, 6.862, 17.217], [0.223, 3.502, 18.305], [10.103, 3.189, 19.561], [10.159, 8.42, 16.058], [5.491, 7.602, 16.408], [3.322, 2.993, 17.112], [10.238, 0.275, 17.688], [9.061, 1.015, 15.513]]}, "structure_after_r2SCAN": {"cell_angstrom": [10.5, 10.5, 30.0], "elements": "O O O O O O O O O O Si O O Si O Si O Si Si Si O O Si O Si Si O O O O O O O O O Si Si Si Si O O O O Si Si Si Si O O O O O O Si O Si Si Si O Si Si O O O Si O O O O O O O O O Hf O O Hf O O O O Hf Hf O Hf Hf O O O O O O O Hf Hf Hf O O O Hf O O O O Hf O O O O O Hf Hf O O O O Hf O O O Hf Hf O O Hf Hf O O O Hf O Hf O O Hf Hf O Hf O Hf O O O La O O La O O O O B O La O O B O B B O La O", "tags": "11111101011001100110110011000111111010000000110010101101010001010100000021221212222211112112111112211221111222121222221121212211222221111121221111111111111111111111", "positions_angstrom": [[2.108, 5.051, 12.266], [4.081, 6.682, 13.0], [9.697, 9.982, 11.251], [1.41, 0.477, 10.273], [9.65, 4.746, 11.549], [0.218, 4.181, 13.852], [4.453, 9.65, 7.169], [2.474, 3.089, 20.05], [8.537, 1.467, 6.72], [8.464, 7.008, 11.2], [3.691, 5.366, 12.094], [7.376, 3.233, 5.407], [0.946, 4.693, 7.409], [3.831, 2.606, 12.688], [5.835, 0.199, 11.071], [6.876, 3.673, 9.33], [5.668, 2.308, 6.932], [5.598, 0.136, 12.69], [1.734, 2.019, 10.61], [7.638, 4.477, 6.448], [7.434, 4.773, 10.338], [6.981, 2.122, 9.793], [7.037, 1.801, 6.192], [3.736, 7.984, 9.228], [1.37, 3.712, 12.825], [-0.035, 10.294, 9.906], [4.227, 7.091, 6.821], [0.634, 2.072, 7.0], [2.06, 8.692, 7.302], [0.979, 8.689, 12.95], [4.555, 4.054, 12.509], [3.918, 5.731, 10.55], [6.856, 0.106, 13.67], [0.783, 2.664, 11.758], [8.93, 6.106, 13.635], [10.15, 5.696, 7.432], [8.234, 7.305, 12.81], [1.544, 3.213, 7.738], [5.978, 0.838, 9.579], [6.539, 0.26, 5.815], [0.088, 8.867, 9.134], [5.784, 6.479, 8.797], [7.687, 3.846, 7.946], [4.573, 2.698, 8.058], [5.272, 7.772, 12.642], [4.747, 6.951, 9.909], [0.469, 8.68, 7.552], [9.09, 5.178, 6.307], [5.555, 7.696, 11.062], [5.279, 3.87, 8.972], [4.741, 9.255, 12.977], [10.352, 9.984, 6.776], [3.217, 2.19, 11.243], [10.157, 9.567, 12.761], [9.738, 0.863, 8.907], [9.242, 4.591, 13.149], [5.798, 6.813, 7.19], [8.83, 5.614, 10.425], [4.536, 1.378, 9.014], [9.944, 0.983, 7.306], [3.575, 8.362, 7.638], [8.875, 8.689, 13.282], [6.461, 5.6, 6.361], [2.543, 2.926, 13.682], [6.073, 9.755, 7.032], [4.734, 1.419, 13.208], [9.519, 5.755, 8.926], [6.605, 8.215, 6.88], [3.15, 3.108, 7.397], [6.627, 10.364, 8.447], [1.504, 2.949, 9.326], [10.481, 7.232, 7.035], [4.491, 1.572, 22.54], [9.782, 5.536, 20.693], [0.989, 8.293, 23.929], [0.986, 9.546, 22.346], [4.51, 5.331, 18.515], [6.237, 5.708, 22.829], [0.976, 2.558, 17.816], [0.991, 6.821, 22.542], [6.237, 4.333, 24.299], [7.985, 9.548, 22.346], [9.738, 5.71, 22.829], [4.49, 3.041, 23.931], [10.132, 8.852, 19.038], [1.128, 9.674, 20.184], [6.202, 1.164, 18.741], [2.255, 5.262, 15.5], [7.988, 6.824, 22.539], [0.473, 9.444, 15.839], [10.27, 7.226, 15.94], [0.992, 4.295, 22.349], [4.368, 10.677, 18.565], [4.757, 2.619, 19.164], [1.342, 3.487, 15.964], [2.904, 1.782, 18.59], [4.052, 5.122, 16.542], [2.74, 1.893, 24.357], [2.738, 4.334, 24.308], [5.547, 4.424, 15.645], [8.124, 4.175, 20.146], [9.734, 1.895, 24.356], [2.74, 7.145, 24.357], [6.209, 5.183, 20.611], [10.168, 0.496, 13.5], [6.262, 6.554, 18.919], [5.632, 9.057, 15.862], [6.238, 9.585, 24.305], [7.989, 1.576, 22.531], [4.488, 6.823, 22.538], [2.754, 0.437, 20.752], [9.736, 0.459, 22.83], [4.294, 4.264, 20.211], [6.237, 7.142, 24.356], [9.738, 7.144, 24.355], [4.494, 9.548, 22.344], [4.486, 4.296, 22.348], [2.738, 0.459, 22.829], [7.341, 2.53, 19.594], [9.751, 10.681, 20.738], [0.987, 1.571, 22.546], [4.234, 9.456, 20.214], [4.49, 8.292, 23.929], [1.596, 0.213, 18.505], [2.739, 9.586, 24.298], [7.988, 3.043, 23.925], [7.172, 10.286, 15.606], [7.859, 10.445, 18.432], [7.988, 4.3, 22.343], [6.243, 1.892, 24.354], [7.988, 8.293, 23.93], [9.737, 4.336, 24.301], [6.241, 0.456, 22.829], [2.565, 8.387, 20.048], [0.904, 4.956, 18.311], [1.059, 4.509, 20.286], [8.188, 9.494, 20.136], [8.657, 9.003, 16.203], [0.988, 3.044, 23.934], [9.89, 3.902, 16.81], [2.739, 5.706, 22.834], [9.733, 9.586, 24.302], [6.286, 10.531, 20.564], [7.908, 7.617, 19.52], [9.666, 6.711, 18.184], [0.616, 1.772, 15.242], [6.678, 7.353, 13.297], [7.547, 3.469, 15.904], [6.512, 1.383, 16.674], [8.162, 3.591, 13.689], [7.815, 5.161, 18.427], [5.314, 7.901, 19.891], [10.049, 1.133, 14.68], [2.732, 5.524, 20.726], [1.863, 7.629, 14.788], [4.006, 7.249, 15.975], [6.088, 7.033, 17.004], [0.054, 3.681, 18.088], [9.894, 3.37, 19.328], [9.932, 8.563, 15.922], [5.24, 7.821, 16.269], [3.156, 3.171, 16.896], [10.075, 0.494, 17.517], [8.864, 1.151, 15.408]]}, "run_times": ["melt and quench of 2 cells with the learned potential PET-MAD, 64 runs (164 atoms): 2,577 to 6,967 s each on 4 vCPUs (AMD EPYC, Intel Xeon).", "r²SCAN relaxation, 128 runs (164 atoms): 108 to 1,309 s each on 16 vCPUs (AMD EPYC, Intel Xeon).", "HSE06 single point, 4 runs (164 atoms): 462 to 639 s each on 16 vCPUs (AMD EPYC)."]}